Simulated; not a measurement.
{"formula": "PuB4O8", "space_group": "C2/c", "property": "effective masses", "method": {"name": "r²SCAN without spin–orbit coupling or phonons, as the bare bands' conductivity masses, averaged over each edge's carriers at 300 K", "program": "The DFT code and BoltzTraP2 26.3.1"}, "notes": ["A carrier's mass is the harmonic mean over directions.", "The distance to the next band is the least at one k-point, among the states within 0.1 eV of the edge.", "The masses are averaged over magnetic domains.", "A density-of-states mass is that of one band with both spins which would hold as many carriers.", "The moments are held in their order, which a real crystal may have lost at 300 K. Another order, even of nearly the same energy, can halve or double a heavy mass.", "Values are capped at 50 mₑ. A heavier mass is only rough, and the interpolation's noise can make it far too light.", "In reality an actinide's 5f bands are much changed by spin–orbit coupling and by correlation, which are left out, so the figures for any edge that is made of them are only a rough guide.", "Coordinates of k are in the reciprocal axes of the conventional cell.", "The remaining notes are on the crystal's structure and ground state.", "A partly filled 5f shell has several states in r²SCAN, and a calculation can end in one that is up to 0.1 eV per atom above the lowest, with another gap and another ranking of the magnetic orders.", "r²SCAN puts the filled 5f levels of plutonium too high and the empty ones too low, so the real gap may be much wider than r²SCAN's, as it was by 1.5 to 2 eV in our tests of three dioxides.", "r²SCAN can choose the wrong magnetic order, or give one to a crystal that really has none."], "caution": "Some of these results are doubtful; see the notes after them.", "structure": {"cell": {"a": 15.813, "b": 4.228, "c": 7.257, "beta": 114.09}, "sites": [["Pu", "4e", 0, 0.1469, 0.25], ["B", "8f", 0.1399, 0.3121, 0.9963], ["B", "8f", 0.1947, 0.1971, 0.7039], ["O", "8f", 0.0516, 0.2265, 0.9975], ["O", "8f", 0.1314, 0.1936, 0.8018], ["O", "8f", 0.1539, 0.3511, 0.5107], ["O", "8f", 0.2166, 0.1441, 0.1688]], "relaxed_in": "r²SCAN", "starting_structure": "a guess, made by putting other elements into another crystal's structure, and relaxing or resizing it with learned potentials"}, "values": {"electron_mass_mₑ": 30, "electron_masses_by_direction_mₑ": {"along c": 18, "along b": 23, "normal to the bc plane": "over 50"}, "electron_density_of_states_mass_mₑ": 13, "effective_density_of_conduction_states_at_300_K_per_cm3": 1.2e+21, "conduction_bottom_at": "zone-boundary point k = (0.5, 0.5, −0.5)", "distance_to_the_next_conduction_band_of_its_spin_eV": 0.0, "distance_to_the_conduction_bottom_of_the_other_spin_eV": 1.05, "hole_mass_mₑ": 7.9, "hole_masses_by_direction_mₑ": {"at 2° from c": 4.2, "along b": 9.0, "at 2° from the normal to the bc plane": 31}, "hole_density_of_states_mass_mₑ": 8.8, "effective_density_of_valence_states_at_300_K_per_cm3": 6.6e+20, "valence_top_at": "near k = (0.2, 0.06, −0.17)", "distance_to_the_next_valence_band_of_its_spin_eV": 0.02, "distance_to_the_valence_top_of_the_other_spin_eV": 0.29}, "ground_state": {"method": "r²SCAN", "program": "dft", "energy_above_hull_meV_per_atom": 6, "magnetic_order": "ferromagnetic", "kind_of_order_is_decided_in_this_method": false}, "notes_on_the_results": {"notes": ["Electrons, whose edge lies at the zone-boundary point k = (0.5, 0.5, −0.5): 18.5 mₑ along c, 23.2 along b and 240 normal to the bc plane, with a harmonic mean of 29.6. Their density-of-states mass, that of one band with both spins which would hold as many carriers as all their valleys do, is 13.3 mₑ. At the edge's own wavevector, the next band of its spin lies 0.13 eV higher. Among the states within 0.1 eV of the edge, that vertical distance falls to zero. The other spin's edge lies about 1.05 eV higher.", "HSE06 puts the valence top near k = (1.04, 0.22, −0.08), so the holes' masses may differ from these.", "The gap of these bands, 1.40 eV, is well under HSE06's, 2.98, so their edges may be other states than the real ones, or have other shapes.", "The remaining notes are on the crystal's structure and ground state.", "The ground state's moments on plutonium are the spins alone, without the orbital moments that spin–orbit coupling brings. The real moments on plutonium, and their order, may be quite different, or they may vanish.", "The magnetic order is undecided, since an order that lay near or below parallel spins in rougher runs has no final run on this structure.", "A distortion to a lower symmetry strains the crystal by up to 0.2% and shifts atoms by up to 0.03 Å, which is averaged out in the structure that is given."], "on_the_method": {"known_error": "We have no test on magnets or on bands as narrow as its electrons' and holes', whose masses depend strongly on the functional, and whose real carriers often hop as small polarons."}}, "run_times": {"this_property": ["r²SCAN single point with band energies, 6 runs (26 atoms, 210 k-points, spin-polarised): from 1.9 min (bands at 2 k-points) to 4.4 min (bands at 320 k-points) on 16 vCPUs (Intel Xeon), summing to 17 min.", "BoltzTraP2, band interpolation and Boltzmann transport (26 atoms, 13 bands, 419 irreducible k-points): 10 s on 4 vCPUs (AMD EPYC).", "Together these used 4.6 vCPU-hours."]}}